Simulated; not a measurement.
{"formula": "Ca2MgMnSe4", "space_group": "P2/m", "property": "refractive index and optical absorption", "method": {"name": "r²SCAN by independent particles, moved to HSE06's gap, without excitons, local fields, phonons or spin–orbit coupling", "program": "dft", "known_error": "We have no test on magnets, and in our tests on 54 other crystals with direct gaps over 1.2 eV, it missed the refractive index measured below the gap by 3% on average."}, "notes": ["In a magnet one shift for all transitions is crude, and those within an ion's own shell, which colour many such crystals, are missing.", "The onsets share the error of HSE06's gap. In our tests on eight chalcogenides of divalent manganese, HSE06 missed the measured gap by 0.3 eV on average, and was about 1 eV too narrow in the one oxide.", "The remaining notes are on the crystal's structure and ground state.", "r²SCAN can choose the wrong magnetic order, or give one to a crystal that really has none."], "caution": "The crystal's structure or ground state is in some doubt; see the notes after the results.", "structure": {"cell": {"a": 6.968, "b": 4.032, "c": 6.986, "beta": 109.55}, "sites": [["Ca", "1a", 0, 0, 0], ["Ca", "1f", 0, 0.5, 0.5], ["Mg", "1e", 0.5, 0.5, 0], ["Mn", "1g", 0.5, 0, 0.5], ["Se", "2m", 0.2706, 0, 0.7565], ["Se", "2n", 0.2716, 0.5, 0.2579]], "relaxed_in": "r²SCAN", "starting_structure": "a calculated one from the Alexandria database"}, "values": {"refractive_index_at_long_wavelengths": 2.35, "electronic_permittivity": 5.52, "refractive_index_at_589_nm": 2.46, "birefringence_at_long_wavelengths": 0.007, "birefringence_at_589_nm": 0.01, "abbe_number": 17, "onset_of_direct_absorption_at_1_per_μm_eV": 3.48, "onset_above_band_gap_eV": 0.62, "onset_of_direct_absorption_at_10_per_μm_eV": 4.27, "direct_absorption_at_589_nm_per_μm": 0, "efficiency_of_an_ideal_solar_cell_0.5_μm_thick_by_direct_absorption_percent": 2.0}, "ground_state": {"method": "r²SCAN", "program": "dft", "energy_above_hull_meV_per_atom": 43, "magnetic_order": "antiferromagnetic"}, "notes_on_the_results": {"notes": ["Every transition is moved up by 0.87 eV, which makes the least direct gap 2.98 eV, as in HSE06. The band gap in HSE06 is 2.86 eV, and without phonons nothing is absorbed between the two.", "The transition across r²SCAN's least direct gap is weak: its Kane energy 2|p|²/m is 0.02 eV, as a mean over polarisations. The first transition at that point whose mean Kane energy is 1 eV or more lies 1.28 eV higher.", "Direct absorption that is under 1 per μm, but can still matter in a thick piece, begins at the least direct gap of 2.98 eV.", "Some polarisation reaches 1 per μm at 3.32 eV, and at 3.74 eV all of them do, a spread of 0.42 eV. The first polarisation lies at 48° from a and the last at 21° from a, 69° apart.", "Up to 10 eV, the mean ε₂, smoothed, has a peak of 11 at 6.5 eV.", "Sunlight (AM1.5G) offers 2.7 mA/cm² above the band gap of 2.86 eV, of which a film 500 nm thick on a mirror, with no reflection at its front, absorbs 0.9 by direct transitions. With only the radiative loss of a perfect absorber with that gap, a film's efficiency would be 2.0%.", "The remaining notes are on the crystal's structure and ground state.", "Without a U, the gap in r²SCAN of a compound with moments on an open d shell can be several times too narrow."]}, "run_times": {"this_property": ["HSE06 single point with band energies (16 atoms, 18 k-points, bands at 7 k-points, spin-polarised): 48 s on 16 vCPUs (AMD EPYC).", "r²SCAN single point with independent-particle optics, 2 runs (16 atoms, 120 k-points, spin-polarised): 37 s (1 k-point for the optics, 58 empty bands) and 15 min (99 empty bands) on 16 vCPUs (AMD EPYC).", "Together these used 4.4 vCPU-hours."]}}